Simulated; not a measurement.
{"formula": "Ti2Ge3Si", "space_group": "Pmma", "property": "vacancy", "of": {"defect": "Si vacancy", "charge": 0}, "method": {"name": "r²SCAN supercell, relaxed in a fixed cell", "program": "dft", "known_error": "In 25 pure metals the vacancy's energy was 0.3 eV from the measured one on average and up to 1.1 eV off; no alloy or metallic compound was checked, and of magnetic compounds only two oxides, whose O vacancies were 0.3 and 0.9 eV too high."}, "notes": ["It is in a supercell of 96 atoms that repeats every 10.3 Å.", "In the compound the chemical potential of Si is at most its element's, and wherever it is lower, the vacancy costs less by as much."], "values": {"formation_energy_with_its_atom_put_in_its_element_eV": 0.39, "the_same_with_no_atom_moved_eV": 0.8, "element_as": "Si (space group Fd-3m)", "change_of_net_moment_muB": 0.0}, "structure": {"cell": {"a": 3.639, "b": 3.61, "c": 14.252}, "sites": [["Ti", "2e", 0.25, 0, 0.1079], ["Ti", "2f", 0.25, 0.5, 0.6076], ["Ge", "2e", 0.25, 0, 0.4379], ["Ge", "2e", 0.25, 0, 0.7497], ["Ge", "2f", 0.25, 0.5, 0.9379], ["Si", "2f", 0.25, 0.5, 0.2499]], "relaxed_in": "r²SCAN", "starting_structure": "an ordered model of a disordered alloy, made by putting other elements into a structure from the Materials Project or the Crystallography Open Database and relaxing it with the learned potential PET-OMat"}, "ground_state": {"method": "r²SCAN", "program": "dft", "energy_above_hull_meV_per_atom": 54, "magnetic_order": "none"}, "notes_on_the_results": {"notes": ["Relaxing moves the nearest atoms: 4 Ge by 0.10 Å inwards on average; 4 Ti by 0.09 Å outwards on average.", "A learned potential (PET-OMat) gave DFT its first guess, and found no other low minimum by pushing the atoms around this vacancy."]}, "run_times": {"this_property": ["The learned potential PET-OMat, relaxations of a supercell with a vacancy (95 atoms, 1 defect position): 45 s on 16 vCPUs (Intel Xeon).", "r²SCAN relaxation in a fixed cell, 2 runs (16 k-points, 4 steps): 97 s (96 atoms) and 2.0 min (95 atoms) on 16 vCPUs (AMD EPYC).", "r²SCAN single point, 5 runs: from 13 s (12 atoms, 864 k-points) to 4.5 min (95 atoms, 108 k-points) on 16 vCPUs (AMD EPYC), summing to 12 min.", "r²SCAN single point (12 atoms, 128 k-points): 8 s on 4 vCPUs (AMD EPYC).", "Together these used 4.4 vCPU-hours.", "Its runs, timed or not, include those on the perfect crystal, but not any shared ones behind its element's energy."]}}